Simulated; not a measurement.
{"film": "amorphous InGaZnO₄ of low density (4.75 g/cm³)", "defect": "an oxygen vacancy", "method": "Plane-wave PAW DFT in VASP 6.6.1, with the potentials In_d, Ga_d_GW, Zn, O and H, at 450 eV, in a periodic amorphous cell of about 72 metal atoms, made self-consistent at the one k-point (¼, ¼, ¼). Each run begins with a rough one in PBEsol, which in a charged cell gives a BRMIX warning, as it starts from neutral atoms. Every run is a single point at a structure that r²SCAN relaxed in our DFT code, in a cell that a learned potential had quenched. A defect's structure is a minimum from a search about one site. It needn't be the lowest there, nor its charge the stable one. The cell has one defect for about 100 O, and a uniform background cancels any charge. Its O are matched to the perfect film's by the least movement, which also names any vacant site, and a distance from the defect is from the nearest of that site and its H. The O K edge is the absorption of X-rays by one O's 1s electron, in the dipole approximation, as the mean of three polarisations. The cell is made self-consistent, without spin, with a whole 1s electron or half of one taken from that O and from the cell, in the meta-GGA r²SCAN or LAK. With that density held, the empty levels are found at four special k-points. A line's energy is its level, plus the cost in total energy of the whole hole in the same functional, plus one constant for each method, which puts crystalline ZnO's highest peak at 537.6 eV, the median of seven published spectra, which span 1.1 eV. Lines are Gaussians, 1 eV wide at half height, and there are no vibrations or excitations of a second electron. Everything is for 528 to 548 eV. The edge is where the cross-section first reaches 0.25 Mb, the mean energy is weighted by it, and a peak is a maximum that stands out by 3% of the highest. An initial-state shift is the depth of r²SCAN's 1s level with no hole, less the mean in the perfect cell. For that, the levels of the half of the atoms that lie furthest from the defect are aligned with the perfect cell's. The O is the hydroxyl's, or at a vacancy the one within 4 Å whose level the vacancy changes most, up or down. It's compared with the O at the same site of the perfect film. A film's spectrum would be the mean over all its O. The initial-state shifts aren't corrected for the charged defect's periodic images or background. In, Ga and Zn count as bonded to O within 2.65, 2.35 and 2.5 Å, and to H within 2.45, 2.2 and 2.25, and H to O within 1.3.", "film's_making": "The film is modelled by 8 cubic, periodic and stoichiometric cells of 168 atoms, with no surface and no hydrogen of their own. A learned potential cooled each from a melt, at 10 K/ps from 1,900 to 700 K, in a swollen box that it then released, which left it less dense, with wider voids. r²SCAN relaxed the cells to zero pressure, though a cube keeps a shear stress of about 1 GPa, and aged them: it put a vacancy (neutral, and +2) or a proton at each O, or a hydride beside each metal atom, relaxed, undid that and relaxed again, and kept any form that was over 0.04 eV lower with no O–O or metal–metal bond. A wider search can still find lower ones. A sputtered or ALD film isn't made so, and its structure may differ.", "known_errors": "At three sites in r²SCAN with a whole hole, a 3×3×3 mesh in place of the four k-points changed the cross-section by 1% on average, and moved the edge and peaks by at most 0.1 eV, though a faint peak can come or go. No larger cell was tried, and no second code has repeated a spectrum.", "lab_check": "Six measured peaks of crystalline β-Ga₂O₃, In₂O₃ and Mg(OH)₂ were compared with our nearest ones. On the scale that we had fixed beforehand, from the highest peaks of ZnO and MgO, r²SCAN's with a whole hole were 1.0 eV off on average, or 30% of the peaks' spacing, which misses our bar of 15%. That matched different peaks of MgO, so after seeing the spectra we set the scale here on ZnO alone. On it the miss is 0.5 eV (15%) with a whole hole in either functional, which is no fresh test. Half a hole does as well on the oxides, but gives no separate first peak in the hydroxide. The heights weren't checked, and we found no measured spectrum of a film like these or of a defect.", "series": "O K edges: oxygen vacancies in amorphous InGaZnO₄ of low density (4.75 g/cm³)", "cell": {"name": "cell 2, site 127", "atoms_with_no_defect": "In24 Ga24 Zn24 O96", "side_Å": 13.91, "film's_density_g/cm³": 4.75}, "charge": "+2", "metals_about_the_vacant_site_in_the_perfect_film": "InGa2", "atoms_within_4_Å_of_the_defect_or_described_below,_by_their_numbers_in_this_cell,_xyz_in_Å": "the vacant site: 0.00 0.00 0.00; O 158: 0.47 -1.97 -1.08; In 16: -1.46 -1.27 -1.55; Ga 36: 2.13 -1.26 -0.73; O 131: 2.13 0.32 -1.67; Ga 46: -0.23 2.82 0.22; O 96: -1.03 2.26 1.72; O 146: -0.11 2.55 -1.62; O 74: -2.50 -1.93 0.10; Zn 69: -0.66 0.95 3.06; Zn 65: -1.77 -2.04 1.86; Zn 57: 2.18 2.15 -1.20; O 100: 1.66 2.81 0.52; O 89: 2.67 -1.77 0.93; O 166: -2.02 0.28 -2.72; Zn 53: 2.27 -0.61 2.62; O 144: -1.40 -0.80 3.24; O 133: 1.35 1.11 3.18; Ga 26: -1.01 1.76 -3.09; Zn 66: 2.70 2.08 2.04; O 86: 1.16 -2.05 3.22", "O": "atom 158", "is": "the most changed O within 4 Å", "neighbours_(and_how_many_O_each_metal_has)": "Ga at 1.84 Å (4 O), Ga at 1.90 Å (4 O), In at 2.11 Å (4 O)", "from_the_defect_Å": 2.3, "in_the_perfect_film": "Ga at 1.84 Å (4 O), Ga at 1.84 Å (4 O), In at 2.18 Å (5 O)", "moved_from_there_Å": 0.48, "initial-state_shift_in_r²SCAN_eV": 0.7, "of_which_the_change_from_the_perfect_film_eV": 0.7, "absorption_in_the_perfect_film": {"cross-section_in_Mb_at_every_0.5_eV_from_528_eV": {"r²SCAN, whole hole": "0.00 0.00 0.00 0.00 0.00 0.00 0.02 0.06 0.18 0.36 0.52 0.70 0.78 0.78 0.85 0.93 0.98 0.92 0.86 0.85 0.83 0.76 0.68 0.65 0.63 0.61 0.61 0.57 0.47 0.39 0.36 0.36 0.34 0.32 0.31 0.33 0.34 0.35 0.34 0.36 0.40", "r²SCAN, half a hole": "0.00 0.00 0.00 0.00 0.00 0.01 0.04 0.11 0.23 0.33 0.45 0.57 0.62 0.68 0.77 0.91 0.97 0.95 0.97 1.02 1.06 1.01 0.91 0.81 0.75 0.80 0.84 0.78 0.65 0.54 0.50 0.45 0.41 0.39 0.39 0.39 0.39 0.38 0.40 0.43 0.45", "LAK, whole hole": "0.00 0.00 0.00 0.00 0.00 0.00 0.02 0.07 0.20 0.36 0.52 0.69 0.76 0.79 0.86 0.95 0.96 0.85 0.81 0.81 0.79 0.70 0.63 0.62 0.60 0.60 0.60 0.55 0.45 0.38 0.36 0.36 0.33 0.31 0.31 0.32 0.33 0.34 0.35 0.37 0.40"}, "peaks_in_eV_(and_Mb)": {"r²SCAN, whole hole": "536.0 (0.98)", "r²SCAN, half a hole": "538.0 (1.06), 540.9 (0.84)", "LAK, whole hole": "535.8 (0.98)"}, "edge_eV": {"r²SCAN, whole hole": 532.19, "r²SCAN, half a hole": 532.1, "LAK, whole hole": 532.16}, "mean_energy_eV": {"r²SCAN, whole hole": 538.78, "r²SCAN, half a hole": 539.2, "LAK, whole hole": 538.77}}, "absorption_with_the_defect": {"cross-section_in_Mb_at_every_0.5_eV_from_528_eV": {"r²SCAN, whole hole": "0.00 0.00 0.00 0.00 0.00 0.01 0.04 0.12 0.26 0.46 0.58 0.69 0.80 0.76 0.92 1.12 0.92 0.72 0.64 0.67 0.77 0.84 0.85 0.78 0.62 0.52 0.50 0.49 0.48 0.44 0.38 0.34 0.34 0.34 0.34 0.34 0.31 0.31 0.33 0.33 0.33", "r²SCAN, half a hole": "0.00 0.00 0.00 0.00 0.00 0.01 0.06 0.17 0.33 0.40 0.43 0.56 0.61 0.68 0.96 1.11 1.00 0.84 0.78 0.83 0.91 1.05 1.14 0.98 0.79 0.70 0.65 0.64 0.64 0.58 0.49 0.45 0.44 0.43 0.43 0.39 0.36 0.36 0.37 0.37 0.37", "LAK, whole hole": "0.00 0.00 0.00 0.00 0.00 0.02 0.08 0.16 0.30 0.46 0.57 0.69 0.71 0.71 0.97 1.10 0.86 0.69 0.62 0.68 0.77 0.80 0.79 0.72 0.59 0.51 0.49 0.47 0.45 0.41 0.36 0.35 0.35 0.35 0.35 0.33 0.30 0.31 0.33 0.33 0.33"}, "peaks_in_eV_(and_Mb)": {"r²SCAN, whole hole": "534.0 (0.80), 535.5 (1.12), 538.8 (0.86)", "r²SCAN, half a hole": "535.4 (1.11), 538.9 (1.14)", "LAK, whole hole": "533.8 (0.72), 535.4 (1.11), 538.6 (0.80)"}, "edge_eV": {"r²SCAN, whole hole": 531.99, "r²SCAN, half a hole": 531.74, "LAK, whole hole": 531.87}, "mean_energy_eV": {"r²SCAN, whole hole": 538.63, "r²SCAN, half a hole": 539.03, "LAK, whole hole": 538.59}}, "change_from_the_perfect_film_eV": {"edge": {"r²SCAN, whole hole": -0.21, "r²SCAN, half a hole": -0.37, "LAK, whole hole": -0.29}, "mean energy": {"r²SCAN, whole hole": -0.15, "r²SCAN, half a hole": -0.17, "LAK, whole hole": -0.18}}, "run_times": ["r²SCAN ground state, with core levels and field gradients, in VASP, 2 runs (167 to 168 atoms): 542 to 800 s each on 16 vCPUs (AMD EPYC, Intel Xeon).", "r²SCAN single point with a core hole, and its absorption at that density, in VASP, 2 runs (167 to 168 atoms): 2,410 to 3,255 s each on 16 vCPUs (AMD EPYC, Intel Xeon).", "r²SCAN single point with half a core hole, and its absorption at that density, in VASP, 2 runs (167 to 168 atoms): 2,609 to 2,735 s each on 16 vCPUs (AMD EPYC).", "LAK single point with a core hole, and its absorption at that density, in VASP, 2 runs (167 to 168 atoms): 2,397 to 5,149 s each on 16 vCPUs (AMD EPYC, Intel Xeon).", "LAK ground state, with core levels and field gradients, in VASP, 2 runs (167 to 168 atoms): 690 to 974 s each on 16 vCPUs (AMD EPYC, Intel Xeon)."]}